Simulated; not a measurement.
{"formula": "Ru2TaSi", "space_group": "I4/mmm", "property": "Mössbauer parameters", "of": {"nucleus": "99Ru"}, "method": {"name": "r²SCAN", "program": "dft", "known_error": "In our tests its isomer shifts missed 11 measured ones by 0.06 mm/s on average, of a range of 1.9."}, "notes": ["The parameters are for atoms at rest. Velocities are for the γ ray of 89.4 keV. The coupling is eQVzz, for the excited level's tabulated quadrupole moment Q of +231 mb (Stone, IAEA, INDC(NDS)-0833, 2021).", "The isomer shift is against Ru metal, from the density at the nucleus by a straight line that is fitted to the measured shifts of 11 sites. Four of those are complex ions, which we calculated in salts of our own choice. We haven't compared this nucleus's calculated couplings with measured ones.", "Spin–orbit coupling is left out, which can move the gradients at and beside Ta. In our tests it moved some heavy elements' by next to nothing, and Bi's in Bi₂Se₃ by over half."], "values": {"sites": {"Ru": {"isomer_shift_mm_per_s": -0.33, "quadrupole_coupling_mm_per_s": 0.24, "Vzz_1e21_V_per_m2": 3.12, "asymmetry": 0, "Vzz_axis": "along c"}}}, "structure": {"cell": {"a": 4.126, "c": 6.664}, "sites": [["Ru", "4d", 0, 0.5, 0.25], ["Ta", "2a", 0, 0, 0], ["Si", "2b", 0, 0, 0.5]], "relaxed_in": "r²SCAN", "starting_structure": "a calculated one from the Open Quantum Materials Database"}, "ground_state": {"method": "r²SCAN", "program": "dft", "energy_above_hull_meV_per_atom": 42, "magnetic_order": "none"}, "notes_on_the_results": {"notes": ["By Löwdin's projections, Ru's d orbitals hold 7.47 electrons, and dxy + dx²−y² − (dxz + dyz)/2 − dz² is −0.10, with z along the axis of Vzz. These counts move charge from anions to cations, so they compare only between sites with like neighbours, and to about 0.03 electron. A positive imbalance makes Vzz more positive, but uneven p orbitals, which aren't counted, often outweigh it."]}, "run_times": {"this_property": ["r²SCAN single point with electric field gradients (4 atoms, 18,000 k-points): 14 s on 16 vCPUs (AMD EPYC).", "r²SCAN single point with electric field gradients (4 atoms, 20×20×20 k-mesh): 22 s on 4 vCPUs (AMD EPYC).", "r²SCAN single point (4 atoms, 3,888 k-points): 17 s on 4 vCPUs (AMD EPYC).", "Together these used 6.3 vCPU-minutes."]}}